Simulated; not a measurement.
{"formula": "LaYGa3", "space_group": "Cmcm", "property": "electric field gradients and quadrupole couplings", "method": {"name": "r²SCAN", "program": "dft", "known_error": "In our tests on 74 crystals, 83 quadrupole couplings of various elements lay typically 10% from the measured ones, and within 25% four times in five, though small ones can be far off."}, "notes": ["The gradients are for atoms at rest. Vzz is the tensor's principal value of largest size. A coupling is the size of eQVzz/h, for the isotope's tabulated quadrupole moment Q (Stone, IAEA, INDC(NDS)-0833, 2021). A site's number counts its element's sites in the structure's order."], "caution": "Some of these results are doubtful; see the notes after them.", "values": {"sites": {"La": {"Vzz_1e21_V_per_m2": -3.38, "asymmetry": 0.87, "isotope": "139La", "quadrupole_coupling_size_MHz": 16.8, "highest_NQR_line_MHz": 3.31}, "Y": {"Vzz_1e21_V_per_m2": -2.23, "asymmetry": 0.95}, "Ga1": {"Vzz_1e21_V_per_m2": -3.37, "asymmetry": 0.18, "Vzz_axis": "along a", "isotope": "69Ga", "quadrupole_coupling_size_MHz": 13.9, "highest_NQR_line_MHz": 7.01}, "Ga2": {"Vzz_1e21_V_per_m2": -1.66, "asymmetry": 0.94, "Vzz_axis": "along c", "isotope": "69Ga", "quadrupole_coupling_size_MHz": 6.86, "highest_NQR_line_MHz": 3.91}, "Ga3": {"Vzz_1e21_V_per_m2": 1.81, "asymmetry": 0.41, "Vzz_axis": "along c", "isotope": "69Ga", "quadrupole_coupling_size_MHz": 7.49, "highest_NQR_line_MHz": 3.85}}}, "structure": {"cell": {"a": 4.429, "b": 25.72, "c": 4.206}, "sites": [["La", "4c", 0, 0.0746, 0.25], ["Y", "4c", 0, 0.7969, 0.25], ["Ga", "4c", 0, 0.3784, 0.25], ["Ga", "4c", 0, 0.4756, 0.25], ["Ga", "4c", 0, 0.678, 0.25]], "relaxed_in": "r²SCAN", "starting_structure": "a calculated one from the Alexandria database"}, "ground_state": {"method": "r²SCAN", "program": "dft", "energy_above_hull_meV_per_atom": 5, "magnetic_order": "none"}, "notes_on_the_results": {"notes": ["By Löwdin's projections, Ga1's p orbital along the axis of Vzz holds 0.91 electrons, and the two across it 0.74 each on average; Ga2's p orbital along the axis of Vzz holds 0.77 electrons, and the two across it 0.79 each on average; Ga3's p orbital along the axis of Vzz holds 0.76 electrons, and the two across it 0.91 each on average. These counts move charge from anions to cations, so they compare only between sites with like neighbours, and to about 0.03 electron. In our tests an imbalance of under 0.2 electron followed the gradient poorly.", "At La and Y, a coarser mesh of k-points may change the gradient by up to a quarter, or by 0.04 × 10²¹ V/m² where it is small.", "Where the asymmetry is near 1, Vzz's sign and axis say little."]}, "run_times": {"this_property": ["r²SCAN single point with electric field gradients, 2 runs (10 atoms): 18 s (832 k-points) and 40 s (1,680 k-points) on 16 vCPUs (AMD EPYC).", "r²SCAN single point (10 atoms, 384 k-points): 51 s on 4 vCPUs (AMD EPYC).", "Together these used 19 vCPU-minutes."]}}